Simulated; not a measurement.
{"formula": "SrCaMgAsP", "space_group": "Cmc2_1", "property": "spontaneous polarisation and its reversal", "method": {"name": "r²SCAN+rVV10, by the Berry phase along a path from a relaxed non-polar structure, at 0 K", "program": "The DFT code, with our own scripts for that structure, the path, the branch and the barrier", "known_error": "In our tests on 22 ferroelectric phases, the polarisation at 0 K was typically 28% from the one measured at finite temperature and usually too high, by half or more in all five with barriers under 5 meV per atom. At worst it was 6.6 times the measured one in SrBi₂Ta₂O₉ and 3.5 times in Sn₂P₂S₆, or 1.9 and 2.3 times other published values, which we took up only after seeing those misses. No measurement tests the barrier or the field."}, "notes": ["The polarisation is the change from the reference, a non-polar structure halfway to the reversed crystal, on the one branch that the Berry phase follows over 6 points of a path from there to the crystal, which are interpolated and not relaxed. It is the charge that this route carries, and one that moves other atoms, or turns whole molecules, can give another size or the opposite sign.", "The reference was relaxed with its symmetry held, and is given with its own axes, origin and order of sites.", "The shifts of the crystal's sites run from the reference to the crystal, and are measured from the mean of the As atoms.", "The reference is the top of the path. Another route could be easier.", "The ideal field comes from the path's steepest slope of the energy against the polarisation, with the whole crystal turning over at once. Real crystals switch at far lower fields, by moving the walls between domains, if they don't break down first.", "The search went on to far references, which take a large shear, or a shift of over 1.2 Å for some atom or 0.56 Å as a root mean square.", "The remaining notes are on the crystal's structure and ground state.", "The gap in r²SCAN+rVV10 is typically 20 to 30% too narrow, by our tests."], "structure": {"cell": {"a": 4.305, "b": 16.632, "c": 7.163}, "sites": [["Sr", "4a", 0, 0.2038, 0], ["Ca", "4a", 0, 0.0328, 0.3295], ["Mg", "4a", 0, 0.4041, 0.1667], ["As", "4a", 0, 0.4405, 0.5368], ["P", "4a", 0, 0.168, 0.5753]], "relaxed_in": "r²SCAN+rVV10", "starting_structure": "a calculated one from the Open Quantum Materials Database"}, "values": {"spontaneous_polarisation_μC_per_cm2": 14.3, "switching_barrier_upper_bound_meV_per_atom": 62.3, "polar_well_depth_upper_bound_meV_per_atom": 62.3, "ideal_switching_field_upper_bound_MV_per_cm": 46.8, "its_components_along_the_axes_μC_per_cm2": {"c": 14.3}, "quanta_between_branches_μC_per_cm2": {"c": 44.7}, "shifts_along_the_polarisation_Å": {"Sr": -0.26, "Ca": 0.31, "Mg": 0.93, "As": 0.0, "P": 0.28}, "reference_band_gap_eV": 0.34, "reference_energy_above_the_crystal_meV_per_atom": 62.3, "reference_structure": {"space_group": "Cmcm", "cell": {"a": 4.44, "b": 16.805, "c": 6.695}, "sites": [["Sr", "4c", 0, 0.198, 0.25], ["Ca", "4a", 0, 0, 0], ["Mg", "4c", 0, 0.4019, 0.25], ["As", "4c", 0, 0.5625, 0.25], ["P", "4c", 0, 0.8345, 0.25]]}}, "ground_state": {"method": "r²SCAN+rVV10", "program": "dft", "energy_above_hull_meV_per_atom": 1, "magnetic_order": "none"}, "notes_on_the_results": {"notes": ["The path has a gap at every point that was calculated.", "A far one, in space group C2/c, lies 508 meV per atom above the crystal. It gives no polarisation, since it has no gap, or one under 0.15 eV, in r²SCAN+rVV10 (whose gaps are usually too narrow)."]}, "run_times": {"this_property": ["r²SCAN+rVV10 relaxation (10 atoms, 48 k-points, 7 steps): 24 s on 4 vCPUs (AMD EPYC).", "r²SCAN+rVV10 relaxation, 3 runs (10 atoms): from 8 s (120 k-points, 2 steps) to 22 s (48 k-points, 9 steps) on 16 vCPUs (AMD EPYC), summing to 47 s.", "r²SCAN+rVV10 single point (10 atoms, 162 k-points): 17 s on 4 vCPUs (AMD EPYC).", "r²SCAN+rVV10 single point (10 atoms, 320 k-points): 18 s on 16 vCPUs (AMD EPYC).", "r²SCAN+rVV10 single point with band energies (10 atoms, 135 k-points, bands at 99 k-points): 10 s on 16 vCPUs (AMD EPYC).", "r²SCAN+rVV10 single point with band energies (10 atoms, 135 k-points, bands at 8 k-points): 14 s on 4 vCPUs (AMD EPYC).", "r²SCAN+rVV10 single point with Berry-phase polarisation, 6 runs (10 atoms, 320 k-points): 32 to 61 s each on 16 vCPUs, summing to 4.3 min.", "Together these used 93 vCPU-minutes."]}}